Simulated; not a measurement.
{"formula": "Rb2TlAs", "space_group": "P2_1/m", "property": "refractive index and optical absorption", "method": {"name": "r²SCAN+rVV10 by independent particles, moved to HSE06's gap, without excitons, local fields, phonons or spin–orbit coupling", "program": "dft", "known_error": "In our tests on 54 crystals with direct gaps over 1.2 eV, it missed the refractive index measured below the gap by 3% on average, while Abbe numbers were about a quarter too high, and absorption near the edge was often only half the measured."}, "notes": ["If p, d or f levels of Tl form a band edge, spin–orbit coupling mixes them, which can brighten a weak or forbidden transition, though not one that parity forbids, and can shrink the spread between polarisations.", "Coordinates of k are in the reciprocal axes of the conventional cell.", "The remaining notes are on the crystal's structure and ground state.", "Without spin–orbit coupling, a narrow gap in r²SCAN+rVV10 of a compound of Sb, Te, Hg or Tl can be too wide as well as too narrow."], "structure": {"cell": {"a": 7.217, "b": 4.426, "c": 10.203, "beta": 108.54}, "sites": [["Rb", "2e", 0.2031, 0.25, 0.4183], ["Rb", "2e", 0.7427, 0.25, 0.9331], ["Tl", "2e", 0.6478, 0.25, 0.2761], ["As", "2e", 0.1522, 0.25, 0.7831]], "relaxed_in": "r²SCAN+rVV10", "starting_structure": "a calculated one from the Alexandria database"}, "values": {"refractive_index_at_long_wavelengths": 2.91, "electronic_permittivity": 8.48, "refractive_index_at_589_nm": 2.79, "refractive_index_at_589_nm_by_polarisation": {"along b": 2.82, "at 6° from c": 2.78, "nearly perpendicular to the bc plane": 2.92}, "birefringence_at_long_wavelengths": 0.97, "birefringence_at_589_nm": 0.133, "abbe_number": null, "onset_of_direct_absorption_at_1_per_μm_eV": 0.95, "onset_above_band_gap_eV": 0.01, "onset_of_direct_absorption_at_10_per_μm_eV": 1.58, "direct_absorption_at_589_nm_per_μm": 24, "efficiency_of_an_ideal_solar_cell_0.5_μm_thick_by_direct_absorption_percent": 30.1}, "ground_state": {"method": "r²SCAN+rVV10", "program": "dft", "energy_above_hull_meV_per_atom": 0, "magnetic_order": "none"}, "notes_on_the_results": {"notes": ["Every transition is moved up by 0.25 eV, which makes the least direct gap 0.93 eV, as in HSE06. That is also its band gap.", "The transition across r²SCAN+rVV10's least direct gap, at a point near k = (0.32, 0, −0.08), is weak: its Kane energy 2|p|²/m is 0.62 eV, as a mean over polarisations. The first transition at that point whose mean Kane energy is 1 eV or more lies 1.29 eV higher.", "Some polarisation reaches 1 per μm at 0.93 eV, and at 1.28 eV all of them do, a spread of 0.35 eV. The first polarisation lies at 17° from a and the last at 44° from c, 82° apart.", "Up to 8 eV, the mean ε₂, smoothed by 0.1 eV, has peaks of 9.6 at 1.9 eV, 9.1 at 2.9 eV and 4.3 at 7.4 eV.", "Light of 589 nm lies above the direct gap, so the index there is the real part of a complex one, which we haven't tested and which can change fast with the wavelength. The mean index doesn't rise from 656 nm to 486, where it is 3.73 and 2.86, so it has no Abbe number.", "Sunlight (AM1.5G) offers 51.7 mA/cm² above the band gap of 0.93 eV, of which a film 500 nm thick on a mirror, with no reflection at its front, absorbs 50.6. With only the radiative loss of a perfect absorber with that gap, a film's efficiency would be 30.1%.", "The onsets share the error of HSE06's gap. In our tests on 27 semiconductors to which it gave under 1 eV, HSE06 missed the measured gap by 0.2 eV on average."]}, "run_times": {"this_property": ["HSE06 single point with band energies (8 atoms, 50 k-points, bands at 9 k-points): 25 s on 16 vCPUs (AMD EPYC).", "r²SCAN+rVV10 single point with independent-particle optics (8 atoms, 120 k-points, 60-point k-mesh for the optics, 99 bands, k·p interpolation between the k-points): 69 s on 4 vCPUs (Intel Xeon).", "r²SCAN+rVV10 single point with independent-particle optics (8 atoms, 120 k-points, 1 k-point for the optics, 15 empty bands): 47 s on 4 vCPUs (Intel Xeon).", "Together these used 14 vCPU-minutes."]}}